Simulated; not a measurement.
{"formula": "ZnSO4", "space_group": "I-4", "property": "effective masses", "method": {"name": "r²SCAN without spin–orbit coupling or phonons, as the bare bands' conductivity masses, averaged over each edge's carriers at 300 K", "program": "The DFT code and BoltzTraP2 26.3.1", "known_error": "We have no test on bands as narrow as its holes', whose masses depend strongly on the functional, and whose real carriers often hop as small polarons, while in our tests the electrons' masses of 12 semiconductors were 8% off HSE06's."}, "notes": ["A carrier's mass is the harmonic mean over directions.", "The distance to the next band is the least at one k-point, among the states within 0.1 eV of the edge.", "Coordinates of k are in the reciprocal axes of the conventional cell.", "The remaining notes are on the crystal's structure and ground state.", "The gap in r²SCAN is typically 20 to 30% too narrow, by our tests."], "structure": {"cell": {"a": 4.9, "c": 7.466}, "sites": [["Zn", "2a", 0, 0, 0], ["S", "2c", 0, 0.5, 0.25], ["O", "8g", 0.149, 0.2999, 0.1385]], "relaxed_in": "r²SCAN", "starting_structure": "a calculated one from the Alexandria database"}, "values": {"electron_mass_mₑ": 0.58, "electron_masses_by_direction_mₑ": {"in the ab plane": 0.6, "along c": 0.56}, "electron_density_of_states_mass_mₑ": 0.58, "effective_density_of_conduction_states_at_300_K_per_cm3": 1.1e+19, "conduction_bottom_at": "Γ", "distance_to_the_next_conduction_band_eV": 3.48, "hole_mass_mₑ": 5.6, "hole_masses_by_direction_mₑ": {"in the ab plane": 4.9, "along c": 7.5}, "hole_density_of_states_mass_mₑ": 19, "effective_density_of_valence_states_at_300_K_per_cm3": 2.1e+21, "valence_top_at": "zone-boundary point k = (0.5, 0.5, 0)", "distance_to_the_next_valence_band_eV": 0.04}, "ground_state": {"method": "r²SCAN", "program": "dft", "energy_above_hull_meV_per_atom": 15, "magnetic_order": "none"}, "notes_on_the_results": {"notes": ["The remaining notes are on the crystal's structure and ground state.", "The crystal lies 15 meV per atom above another structure of this formula, one built by analogy with a form of MgSO₄, in space group Cmcm.", "Another structure of this formula, a measured one (COD 9009831) in space group Pnma, lies 12 meV per atom below the crystal."]}, "run_times": {"this_property": ["r²SCAN single point with band energies, 5 runs (6 atoms, 5×5×5 k-mesh): from 10 s (bands at 95 k-points) to 16 s (bands at 320 k-points) on 4 vCPUs (AMD EPYC), summing to 65 s.", "BoltzTraP2, band interpolation and Boltzmann transport (6 atoms, 4 bands, 447 irreducible k-points): 12 s on 4 vCPUs (AMD EPYC).", "Together these used 5.1 vCPU-minutes."]}}